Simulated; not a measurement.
{"formula": "PbFeO(BO3)", "space_group": "Pnma", "property": "the elastic constants, and the bulk, shear and Young's moduli", "method": {"name": "small strains, starting from the crystal as relaxed in MS2", "program": "VASP 6.6.1", "run_in": "MS2", "as_run": ["VASP strained the relaxed crystal, in MS2."], "by_quantity": ["bulk modulus: MS2, Hill's mean"], "in_general": "The cell is strained slightly along each independent direction, its atoms are relaxed, and the elastic constants are read from the stresses, in the ground state's own method and magnetic order. The moduli are Hill's means for a dense polycrystal at 0 K. They say how a perfect crystal gives at first, and nothing of when it yields or breaks. Our DFT code, VASP or ABINIT gives the forces and stresses, and our own scripts fit the constants to them. Outside our DFT code they also relax the atoms, and they correct VASP's stress for its cutoff."}, "notes": ["VASP strained the relaxed crystal, in MS2."], "caution": "Some of these results are doubtful; see the notes after them.", "values": {"bulk_modulus_in_GPa": 85, "shear_modulus_in_GPa": 47, "Young's_modulus_in_GPa": 119}, "structure": {"cell": {"a": 6.827, "b": 5.851, "c": 8.039}, "sites": [["Pb", "4c", 0.0529, 0.25, 0.3663], ["Fe", "4a", 0, 0, 0], ["B", "4c", 0.2742, 0.25, 0.7612], ["O", "4c", 0.1691, 0.25, 0.9081], ["O", "4c", 0.3955, 0.25, 0.3842], ["O", "8d", 0.173, 0.5448, 0.1903]], "relaxed_in": "MS2", "starting_structure": "a measured one from the Crystallography Open Database"}, "notes_on_the_results": {"notes": ["Elastic constants in GPa (atoms relaxed under strains of about 1%, x along a and y in the plane of a and b): C₁₁ = 84.9, C₁₂ = 39.1, C₁₃ = 88.4, C₂₂ = 216, C₂₃ = 84.6, C₃₃ = 151, C₄₄ = 87.7, C₅₅ = 76.8, C₆₆ = 58.0.", "A polycrystal, by Hill's mean: bulk modulus 84.9 GPa, shear modulus 47.2 GPa, Young's modulus 119 GPa, Poisson's ratio 0.27. The crystal is so anisotropic that the mean is only a rough guide, since Reuss's and Voigt's bounds put the shear modulus between 34.0 and 60.5 GPa."]}, "run_times": {"this_calculation": ["The learned potential PET-OMat, finite-difference Hessian to precondition DFT's relaxation, 7 runs (28 atoms): 10 to 13 s each on 4 vCPUs (AMD EPYC), summing to 81 s.", "VASP, MS2 relaxation in a fixed cell for the elastic constants, 7 runs (28 atoms, 72 k-points, spin-polarised): from 30 min (4 steps) to 2.6 h (11 steps) on 32 vCPUs, summing to 10 h.", "Together these used 326 vCPU-hours."]}}